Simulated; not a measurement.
{"formula": "GdVO4", "space_group": "I4_1/a", "property": "electric field gradients and quadrupole couplings", "method": {"name": "r²SCAN", "program": "dft", "known_error": "In our tests on 74 crystals, none a known magnet or with a U, 83 quadrupole couplings lay typically 10% from the measured ones, but small ones can be far off, and in four salts with nearly degenerate d orbitals Fe's Mössbauer splittings were mostly 1.6 to 3 times too large."}, "notes": ["The gradients are for atoms at rest. Vzz is the tensor's principal value of largest size. A coupling is the size of eQVzz/h, for the isotope's tabulated quadrupole moment Q (Stone, IAEA, INDC(NDS)-0833, 2021).", "Spin–orbit coupling is left out, which can move the gradients at and beside Gd. In our tests it moved some heavy elements' by next to nothing, and Bi's in Bi₂Se₃ by over half.", "The gradient at Gd is less sure than the known error says: in our tests on three metals, Gd's was 0.4 to 1.6 times the measured one.", "The gradients are those of the magnetic state, whose order, uneven filling of the orbitals or slight distortion can give a site a gradient or an asymmetry that the structure's symmetry forbids. Where it makes a site's atoms differ, the largest is given. An NQR line leaves out the hyperfine field of that order, which would split it.", "The remaining notes are on the crystal's structure and ground state.", "In a wide-gap oxide of Ti, V, Nb, Ta, Mo or W, the gap in r²SCAN is typically 0 to 15% below the measured edge of absorption, by our tests.", "r²SCAN can choose the wrong magnetic order, or give one to a crystal that really has none."], "values": {"sites": {"Gd": {"Vzz_1e21_V_per_m2": -7.8, "asymmetry": 0.0, "isotope": "155Gd", "quadrupole_coupling_size_MHz": 239, "highest_NQR_line_MHz": 120}, "V": {"Vzz_1e21_V_per_m2": 4.64, "asymmetry": 0.0, "Vzz_axis": "along c", "isotope": "51V", "quadrupole_coupling_size_MHz": 5.83, "highest_NQR_line_MHz": 1.25}, "O": {"Vzz_1e21_V_per_m2": 2.99, "asymmetry": 0.6, "isotope": "17O", "quadrupole_coupling_size_MHz": 1.85, "highest_NQR_line_MHz": 0.523}}}, "structure": {"origin_choice": 2, "cell": {"a": 5.071, "c": 11.374}, "sites": [["Gd", "4a", 0, 0.25, 0.125], ["V", "4b", 0, 0.25, 0.625], ["O", "16f", 0.1409, 0.0016, 0.2952]], "relaxed_in": "r²SCAN", "starting_structure": "a guess, made by putting other elements into another crystal's structure, and relaxing or resizing it with learned potentials"}, "ground_state": {"method": "r²SCAN", "program": "dft", "energy_above_hull_meV_per_atom": 22, "magnetic_order": "antiferromagnetic"}, "notes_on_the_results": {"notes": ["By Löwdin's projections, V's d orbitals hold 3.23 electrons, and dxy + dx²−y² − (dxz + dyz)/2 − dz² is +0.07, with z along the axis of Vzz. These counts move charge from anions to cations, so they compare only between sites with like neighbours, and to about 0.03 electron. A positive imbalance makes Vzz more positive, but uneven p orbitals, which aren't counted, often outweigh it.", "The remaining notes are on the crystal's structure and ground state.", "The crystal lies 22 meV per atom above another structure of this formula, a measured one (COD 1527824) in space group I4_1/amd."]}, "run_times": {"this_property": ["r²SCAN single point with electric field gradients (12 atoms, 256 k-points, spin-polarised): 43 s on 4 vCPUs (AMD EPYC).", "r²SCAN single point (12 atoms, 256 k-points, spin-polarised): 71 s on 4 vCPUs (AMD EPYC).", "Together these used 7.6 vCPU-minutes."]}}